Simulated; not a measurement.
{"material": "amorphous Sn₅₉Mg₂₁Si₂₀ oxide", "nominal_atomic_percent": {"Mg": 7.53, "O": 64.16, "Si": 7.17, "Sn": 21.15}, "how_its_cells_were_made": "The learned potential PET-MAD-S 1.6 cooled 6 melts of about 99 atoms (starting temperature 3200 to 3700 K) at 70 to 81 K/ps, with its pressure corrected to DFT's, to 45% of their starting temperature, and then to 300 K in a few ps. VASP, in r²SCAN+rVV10 without spin, then relaxed each glass's atoms and volume at 0 K. Springs kept the hot anions from pairing. So fast a quench leaves more disorder than a real glass has, and the composition may really crystallise or unmix.", "cells": 6, "density": {"method": "The volume that VASP's r²SCAN+rVV10 gave after the learned potential's quench.", "known_error": "It was 4% from the measured density (root mean square) in 45 oxide glasses and dense films.", "g_per_cm3": 5.22}, "thermal_conductivity": {"method": "Calculated by the harmonic theory of Allen and Feldman, in r²SCAN+rVV10 without spin, by our plane-wave PAW DFT code. That relaxed each cell's atoms again at its volume, to 0.003 eV/Å, and found its force constants by perturbation theory, at 500 eV and Γ. They were interpolated to 4×4×4 wavevectors, with the long-ranged forces of the Born charges. A mode's diffusivity sums its couplings to the others by the heat flux, and we gave that sum's delta function a Gaussian's standard deviation of 1.2 meV, which is four spacings of the lower half of the modes. The modes have Bose–Einstein statistics, and the structure is frozen at every temperature. Anharmonicity, the long free paths of sound waves, any electrons' heat and a film's interfaces are left out.", "known_error": "It usually reads low, and it failed its check on films. For about 55 bulk oxide glasses at room temperature, it gave a median 0.8 of the measured value, and 0.65 to 1.1 for eight in ten. About a quarter of those were measured as diffusivities, which we multiplied by our own heat capacities. For 19 oxide and nitride films the median was 0.8 too, but that range was 0.5 to 1.6, and it predicted the changes between one laboratory's films no better than assuming none. In–Zn and In–Ga–Zn oxides read 0.45 to 0.75, and no oxide of Hf or Zr could be checked. Other temperatures are nearly unchecked, and the cold values can be much lower still, as Si₃N₄'s was at 100 K.", "numerical_tests": "In tests on three to fourteen oxide cells each, other k-points, a higher cutoff or HSE06 moved the value at 300 K by under 2%. Twice the atoms moved Al₂O₃'s by 2%, and SiO₂'s by −1 ± 8%. VASP's force constants, with our own sum, agreed within 3% in two cells.", "at_300_k_w_per_m_k": 0.768, "its_standard_error_over_the_cells": 0.02, "by_cell_at_300_k_w_per_m_k": {"1": 0.776, "2": 0.724, "3": 0.775, "4": 0.748, "5": 0.73, "6": 0.853}, "thermal_diffusivity_at_300_k_mm2_per_s": 0.323, "by_temperature_w_per_m_k": {"100 K": 0.408, "150 K": 0.553, "200 K": 0.652, "250 K": 0.72, "300 K": 0.768, "400 K": 0.827, "500 K": 0.86, "600 K": 0.88}}, "minimum_thermal_conductivity": {"method": "Cahill and Pohl's formula, for comparison, with the speeds of sound from Voigt's averages of VASP's r²SCAN+rVV10 elastic constants. For those a learned potential proposed how the ions follow a strain.", "known_error": "For about 75 oxides and nitrides, the value at 300 K was a median 1.0 times the measured one, and 0.7 to 1.6 for eight in ten. Such cells' Young's moduli average about a fifth under the measured ones, so the speeds are probably a tenth low.", "longitudinal_and_transverse_speeds_km_per_s": [5.47, 2.87], "at_300_k_w_per_m_k": 1.0, "at_high_temperature_w_per_m_k": 1.2}, "thermodynamics": {"method": "Our harmonic sums over the same r²SCAN+rVV10 modes of our DFT code, at constant volume.", "known_error": "They weren't checked against measurements. They leave out anharmonicity, expansion, the glass transition and the configurational entropy.", "heat_capacity_j_per_g_k": {"100 K": 0.177, "150 K": 0.273, "200 K": 0.35, "250 K": 0.41, "300 K": 0.455, "400 K": 0.515, "500 K": 0.551, "600 K": 0.573}, "vibrational_entropy_at_300_k_j_per_k_and_mole_of_atoms": 17.9, "zero_point_energy_mev_per_atom": 76.7}, "vibrations": {"method": "Our sums over the same harmonic r²SCAN+rVV10 modes and Allen–Feldman diffusivities of our DFT code, with the cells pooled. A participation ratio is 1 where all atoms share a mode's energy equally.", "known_error": "They weren't checked against measurements. In four cells of various glasses, VASP's wavenumbers agreed within about 5 cm⁻¹ (root mean square). So small a cell describes the lowest band poorly, and overstates a localised mode's participation ratio.", "columns": ["per cent of the modes", "their mean diffusivity in mm²/s", "per cent of the conductivity at 300 K", "their mean participation ratio at Γ", "per cent of the infrared intensity at Γ, by the Born charges of every cell"], "by_wavenumber_per_cm": {"0 to 100": [7.0, 0.672, 20.2, 0.24, 1.0], "100 to 200": [16.9, 0.428, 30.0, 0.33, 4.7], "200 to 300": [16.8, 0.325, 21.0, 0.39, 10.8], "300 to 400": [13.4, 0.243, 11.3, 0.34, 13.2], "400 to 500": [12.0, 0.201, 7.2, 0.29, 14.5], "500 to 600": [11.1, 0.203, 5.7, 0.26, 15.9], "600 to 700": [8.6, 0.178, 3.2, 0.17, 10.6], "700 to 800": [5.1, 0.098, 0.8, 0.09, 6.6], "800 to 900": [3.4, 0.071, 0.3, 0.06, 6.7], "900 to 1000": [3.4, 0.096, 0.3, 0.07, 8.8], "1000 to 1100": [1.7, 0.064, 0.1, 0.04, 5.3], "1100 to 1200": [0.5, 0.04, 0.0, 0.02, 2.0]}}, "dielectric_response": {"method": "Perturbation theory in r²SCAN+rVV10 by our DFT code, on a shifted 2×2×2 mesh, with the ions' part from the harmonic modes at Γ. One soft mode can dominate that part in a cell, so these are medians over every cell.", "known_error": "These weren't themselves checked against measurements. In 356 oxide cells both constants were a median 2% above those of a method in VASP, whose static constant erred by about 25% against measured oxides. That one was 1.6 to 1.8 times too high for five of nine films with much La or Zr, and only 0.4 to 0.6 of the four highest measured constants, those of Nb₂O₅, SrTa₂O₆, LaLuO₃ and a bismuth borate.", "electronic_dielectric_constant": 3.56, "static_dielectric_constant": 11.8, "mean_born_charges_e": {"Mg": 2.17, "O": -1.93, "Si": 3.31, "Sn": 3.97}}, "run_times": ["r²SCAN+rVV10 relaxation, perturbation theory with a field and Allen–Feldman sums in our DFT code, 6 runs (98 to 100 atoms): 537 to 762 s each on 16 vCPUs (AMD EPYC, Intel Xeon)."]}